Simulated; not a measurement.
{"formula": "Co5Pd", "space_group": "C2/m", "property": "plasma frequency and Fermi velocity", "method": {"name": "r²SCAN", "program": "The DFT code and BoltzTraP2 26.3.1", "known_error": "In our tests on 28 metals, its plasma frequencies missed the measured ones by 13% in the median and were mostly too high, most of all in the magnets Fe and FeSn, at 1.7 and 2.6 times the measured."}, "notes": ["BoltzTraP2 interpolated the bands from 6343 irreducible k-points. The sums over the Fermi surface are at 300 K, without spin–orbit coupling. The plasma frequency is Drude's, unscreened. All electrons are taken to have one mean free path λ, which isn't calculated. Correlations that make electrons heavier are left out.", "These are the figures of the magnetic order that is given, and can change much with that order.", "The remaining notes are on the crystal's structure and ground state.", "r²SCAN puts the magnetic metals Cr, Fe and Co too low in energy beside many of their compounds, so one that has been made can seem unstable, most of all where that element is among its competing phases.", "r²SCAN can give a metal moments that are too large, or that the real one lacks, and can choose the wrong order."], "structure": {"cell": {"a": 8.067, "b": 3.551, "c": 5.133, "beta": 108.37}, "sites": [["Co", "2a", 0, 0, 0], ["Co", "4i", 0.3268, 0, 0.1552], ["Co", "4i", 0.3349, 0, 0.6815], ["Pd", "2c", 0, 0, 0.5]], "relaxed_in": "r²SCAN", "starting_structure": "a calculated one from the Alexandria database"}, "values": {"plasma_frequency_eV": 6.57, "rms_fermi_velocity_1e5_m_per_s": 4.95, "resistivity_times_mean_free_path_1e-16_ohm_m2": 7.7, "lowest_plasma_frequency_eV": 6.35, "highest_plasma_frequency_eV": 6.78, "resistivity_times_mean_free_path_along_best_axis_1e-16_ohm_m2": 7.21, "resistivity_times_mean_free_path_along_worst_axis_1e-16_ohm_m2": 8.84, "spin_polarisation_of_current_percent": 58}, "ground_state": {"method": "r²SCAN", "program": "dft", "energy_above_hull_meV_per_atom": 60, "magnetic_order": "ferromagnetic"}, "notes_on_the_results": {"notes": ["The plasma frequency is 6.78 eV at 10° from [10−1], 6.56 along b and 6.35 at 17° from [101], with a root mean square of 6.57.", "The resistivity times λ is 7.21 × 10⁻¹⁶ Ω m² along b, 7.26 at 22° from [10−1] and 8.84 at 4° from [101], with a harmonic mean of 7.70.", "The mean plasma frequency is 5.85 eV for the majority spin and 2.99 eV for the minority spin, which add in squares. In these sums the two spins have 0.13 and 0.65 states per eV and atom, with root-mean-square velocities of 10.8 and 2.47 × 10⁵ m/s. With one relaxation time, the current's spin polarisation is 58%, in favour of the majority spin."]}, "run_times": {"this_property": ["r²SCAN single point with band energies, 21 runs (6 atoms, 1,280 k-points, spin-polarised): from 17 s (bands at 576 k-points) to 29 s (bands at 320 k-points) on 16 vCPUs (AMD EPYC), summing to 8.4 min.", "BoltzTraP2, band interpolation and Boltzmann transport, 3 runs (6 atoms): from 30 s (12 bands, 262 irreducible k-points) to 39 s (13 bands, 2,018 irreducible k-points) on 4 vCPUs (AMD EPYC), summing to 99 s.", "BoltzTraP2, band interpolation and Boltzmann transport (6 atoms, 13 bands, 6,343 irreducible k-points): 2.7 min on 32 vCPUs (AMD EPYC).", "Together these used 3.8 vCPU-hours."]}}